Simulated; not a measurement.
{"formula": "Rb2MoSe4", "space_group": "Pnma", "property": "a calculation that gave no result", "of": {"calculation": "the electrons' response", "settings": {"functional": "hse06"}}, "method": {"name": "the electrons' response in HSE06, for the crystal as relaxed in r²SCAN+rVV10", "program": "dft"}, "notes": ["The remaining notes are on the crystal's structure and ground state.", "The gap in r²SCAN+rVV10 is typically 20 to 30% too narrow, by our tests."], "structure": {"cell": {"a": 9.979, "b": 7.208, "c": 12.709}, "sites": [["Rb", "4c", 0.0454, 0.25, 0.1583], ["Rb", "4c", 0.3393, 0.25, 0.889], ["Mo", "4c", 0.249, 0.25, 0.5732], ["Se", "4c", 0.2133, 0.25, 0.3934], ["Se", "4c", 0.477, 0.25, 0.6131], ["Se", "8d", 0.1477, 0.5074, 0.6454]], "relaxed_in": "r²SCAN+rVV10", "starting_structure": "a calculated one from the Materials Project"}, "ground_state": {"method": "r²SCAN+rVV10", "program": "dft", "energy_above_hull_meV_per_atom": 0, "magnetic_order": "none"}, "notes_on_the_results": {"notes": ["It was stopped before it finished."]}, "run_times": {"this_calculation": ["HSE06 single point (28 atoms, 12 k-points): 71 s on 16 vCPUs (Intel Xeon).", "HSE06 DFPT permittivity and Born charges with their ground state, unfinished (28 atoms, 12 k-points): 10 h on 32 vCPUs (Intel Xeon).", "Together these used 320 vCPU-hours."]}}